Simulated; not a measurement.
{"material": "I4/mmm In(101) on Fm-3m Co(111)", "family": "joints between two conductors", "design": {"substrate": "Co Fm-3m", "film": "In", "fit": 1}, "method": "One abrupt interface between two stoichiometric slabs in vacuum, at 0 K, with the film strained to the substrate. Indices are on the axes of each space group's standard setting. Each crystal was relaxed beforehand in r²SCAN+rVV10 in VASP. The learned potential PET-MAD ranked its faces and endings, and with D3 chose the arrangement, and but for magnetic metals and some other magnets set the film's thinning and inner displacements and each slab's far face, which DFT holds as they are. r²SCAN+rVV10 in our DFT code (PAW, 480 eV, dipole correction) relaxed up to 6 Å on each side of the interface, and the same atoms of each slab alone, for up to three pairs of endings. The values are those of the pair with the highest work of separation less the cost of its two cuts, which is the potential's less what the bare slabs gain in DFT.", "check_against_measurements": {"summary": "The works were compared with published values for 30 pairs. The 6 pairs of solid elements, whose values rest on estimated surface energies, were 0.27 J/m² off (root mean square), but the 24 of a metal on a carbide, nitride or boride, mostly measured as liquid drops and then raised by 28% (the median by which the solid metals' calculated surface energies exceed their liquids' measured surface tensions), were 1.3 J/m² too high on average, and their differences hardly beat predicting none (1.15 against 1.26 J/m²). The work functions of 41 faces, nearly all of elements, were 0.31 eV off, and 0.11 eV too low on average. Works between other compounds, and the distance, are unchecked. About a fifth of the library was added after this comparison: most of its magnets, ordered alloys and semimetals, every crystal of over 24 atoms, and those with Pr, Nd or a noble gas.", "properties": {"work of separation": {"bar": "missed, with an error in a change of 1.18 J/m², against a bar of 0.45 and 1.44 for predicting no change", "least_change_taken_as_resolved": "1.45 J/m²"}, "contact potential": {"bar": "missed, with an error in a change of 0.41 eV, against a bar of 0.30 and 0.82 for predicting no change", "least_change_taken_as_resolved": "0.45 eV"}}}, "warnings": ["Nothing tests how far the two crystals would react in time, or whether this interface could be grown. Other faces, endings or oxygen contents can give very different values."], "caution": "Some of these results are doubtful; see the notes after them.", "substrate": {"formula": "Co", "space_group": "Fm-3m", "face": "(111)", "cells_in_the_ending": 1, "outer_planes_before_relaxing": "Co, Co at 2.0 Å", "bare_work_function_eV": 5.19}, "film": {"formula": "In", "space_group": "I4/mmm", "face": "(101)", "cells_in_the_ending": 1, "outer_planes_before_relaxing": "In, In at 2.7 Å", "note": "The lattice lengths are the unstrained crystal's, and the bare levels the strained film's.", "bare_work_function_eV": 4.02}, "fit": "4 cells of In(101) on 7 of Co(111), with [1-1-1] along [2-31], in 37.2 Å² and 62 atoms; the film is strained by −0.9% and −1.6% in the plane and +2.2% along its normal", "values": {"work_of_separation_J_per_m2": 2.5, "shortest_distance_across_A": 2.56, "contact_potential_eV": -1.17}, "standard_errors": {}, "definitions": {"work_of_separation_J_per_m2": "The energy to part the interface into two relaxed slabs, with the film still strained.", "shortest_distance_across_A": "The shortest distance between an atom of the substrate and one of the film.", "contact_potential_eV": "The film's work function less the substrate's, on the bare faces that join."}, "search": ["the learned potential PET-MAD, with D3's dispersion, relaxed 32 placings, and has a work of separation of 3.06 J/m² for this one", "the potential has no spin, and was given Ni in place of Co", "in the search, ferromagnetic Co kept its bulk's structure throughout"], "other_endings": [], "bonding": "shortest distance across 2.56 Å (In–Co, the film's atom first); contacts within 1.17 times their covalent radii and 0.7 Å of both atoms' shortest: In–Co 32.3 per nm² at 2.56–2.93 Å", "structure": {"cell_A": [[-1.238, 6.434, 0.0], [-4.953, -4.289, 0.0], [0.0, 0.0, 38.4]], "symbols": "Co Co Co Co Co Co Co Co Co Co Co Co Co Co Co Co Co Co Co Co Co Co Co Co Co Co Co Co Co Co Co Co Co Co Co Co Co Co Co Co Co Co In In In In In In In In In In In In In In In In In In In In", "substrate_atoms": 42, "positions_from_the_learned_potential_A": [[-2.48, -1.43, 7.54], [-3.71, -0.71, 9.56], [-3.71, -2.14, 11.58], [-2.48, -1.43, 13.6], [-3.71, -0.71, 15.62], [-3.71, -2.14, 17.65], [-3.71, 0.71, 7.54], [-4.95, 1.43, 9.56], [-4.95, -0.0, 11.58], [-3.71, 0.71, 13.6], [-4.95, 1.43, 15.62], [-4.95, -0.0, 17.65], [-1.24, 0.71, 7.54], [-2.48, 1.43, 9.56], [-2.48, -0.0, 11.58], [-1.24, 0.71, 13.6], [-2.48, 1.43, 15.62], [-2.48, -0.0, 17.65], [-2.48, 2.86, 7.54], [-3.71, 3.57, 9.56], [-3.71, 2.14, 11.58], [-2.48, 2.86, 13.6], [-3.71, 3.57, 15.62], [-3.71, 2.14, 17.65], [-4.95, 2.86, 7.54], [-4.95, -2.86, 9.56], [0.0, 0.0, 11.58], [-4.95, 2.86, 13.6], [-4.95, -2.86, 15.62], [0.0, 0.0, 17.65], [-4.95, -1.43, 7.54], [-1.24, 3.57, 9.56], [-1.24, 2.14, 11.58], [-4.95, -1.43, 13.6], [-1.24, 3.57, 15.62], [-1.24, 2.14, 17.65], [-1.24, 5.0, 7.54], [-1.24, -0.71, 9.56], [-2.48, 4.29, 11.58], [-1.24, 5.0, 13.6], [-1.24, -0.71, 15.62], [-2.48, 4.29, 17.65], [-1.79, 4.0, 30.86], [-4.88, 0.06, 28.13], [-1.15, 5.77, 25.45], [-2.0, 3.95, 22.76], [-4.64, 1.82, 19.86], [-1.17, 0.79, 30.86], [-4.26, -3.16, 28.13], [-0.54, 2.55, 25.45], [-1.35, 0.69, 22.76], [-3.55, -1.19, 19.87], [-4.26, 1.86, 30.86], [-2.4, 2.2, 28.13], [-3.63, 3.63, 25.45], [-4.41, 1.72, 22.77], [-1.75, 3.63, 19.86], [-3.64, -1.36, 30.86], [-1.78, -1.01, 28.13], [-3.01, 0.41, 25.45], [-3.86, -1.52, 22.76], [-1.23, 0.69, 19.81]], "relaxed_positions_A": [[-2.48, -1.43, 7.54], [-3.71, -0.71, 9.56], [-3.71, -2.14, 11.58], [-2.48, -1.43, 13.59], [-3.72, -0.72, 15.63], [-3.72, -2.2, 17.56], [-3.71, 0.71, 7.54], [-4.95, 1.43, 9.56], [-4.95, 0.0, 11.58], [-3.71, 0.72, 13.6], [-4.95, 1.43, 15.63], [-4.95, 0.0, 17.68], [-1.24, 0.71, 7.54], [-2.48, 1.43, 9.56], [-2.48, 0.0, 11.58], [-1.24, 0.71, 13.59], [-2.47, 1.43, 15.61], [-2.49, -0.0, 17.61], [-2.48, 2.86, 7.54], [-3.71, 3.57, 9.56], [-3.71, 2.14, 11.58], [-2.47, 2.86, 13.59], [-3.71, 3.58, 15.58], [-3.66, 2.17, 17.56], [-4.95, 2.86, 7.54], [-4.95, -2.86, 9.56], [0.0, 0.0, 11.58], [-4.96, 2.85, 13.59], [-4.96, -2.86, 15.61], [0.01, -0.01, 17.62], [-4.95, -1.43, 7.54], [-1.24, 3.57, 9.56], [-1.24, 2.14, 11.58], [-4.95, -1.43, 13.6], [-1.24, 3.58, 15.63], [-1.23, 2.16, 17.62], [-1.24, 5.0, 7.54], [-1.24, -0.71, 9.56], [-2.48, 4.29, 11.58], [-1.24, 5.0, 13.6], [-1.24, -0.7, 15.61], [-2.52, 4.33, 17.56], [-1.84, 4.01, 30.99], [-4.94, 0.06, 28.25], [-1.21, 5.78, 25.57], [-1.96, 3.95, 22.83], [-4.61, 1.83, 19.91], [-1.22, 0.79, 30.99], [-4.32, -3.16, 28.25], [-0.59, 2.56, 25.57], [-1.33, 0.69, 22.84], [-3.55, -1.23, 19.92], [-4.32, 1.86, 30.99], [-2.46, 2.21, 28.25], [-3.69, 3.63, 25.57], [-4.39, 1.73, 22.84], [-1.79, 3.65, 19.92], [-3.7, -1.36, 30.99], [-1.84, -1.01, 28.25], [-3.07, 0.41, 25.57], [-3.84, -1.51, 22.82], [-1.25, 0.7, 19.89]], "largest_force_eV_per_A": 0.06}, "notes_on_the_results": {"warnings": ["The joined cell has rearranged, moving an atom of In in In by 2.2 Å, and another search could end elsewhere.", "The calculated cell of In differs in shape from its measured one by over 5%, so the fit and the strains may not be the real crystal's."]}, "run_times": ["structure search with the learned potential PET-MAD and D3 (62 atoms): 80 s on 16 vCPUs (Intel Xeon).", "r²SCAN+rVV10 relaxation of a slab in our DFT code, 3 runs (20 to 62 atoms): 24 to 552 s each on 16 vCPUs (AMD EPYC).", "r²SCAN+rVV10 single point of a slab in our DFT code, 3 runs (20 to 62 atoms): 16 to 310 s each on 16 vCPUs (AMD EPYC)."]}